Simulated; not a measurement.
{"formula": "Be2Si2As3P", "space_group": "C2", "property": "point defect", "of": {"defect": "Al on Si's site"}, "method": {"name": "HSE06 supercell at one k-point, with the atoms held where r²SCAN left them after a search in PBEsol, and corrected for its size", "program": "VASP 6.6.1, with our DFT code for the band gap and the permittivities, and pydefect 0.10.1 for the correction", "known_error": "Only two deep acceptors' levels were checked, which were 0.06 and 0.13 eV deeper than measured."}, "notes": ["Charges from +1 to −1 were calculated, in a supercell of 48 atoms whose images lie 9.9 Å apart. There, at one mean-value k-point, away from Γ, VASP relaxed eight defect structures with PBEsol, and then, with r²SCAN, the best at each charge that the defect held. A relaxation stops, often at its first step in the second functional, once it is predicted to gain under 4 meV more in the first or 8 meV in the second, and that gain is counted. One that runs out of steps may have up to 50 meV left. The size correction (after Kumagai and Oba) uses a static permittivity of 10.3 to 10.7 by axis.", "Only the nearest neighbours are listed, so longer bonds may be left out.", "A shallow level's depth isn't the hybrid's own, since the model takes its mass and permittivity from the study in r²SCAN.", "The remaining notes are on the crystal's structure and ground state.", "The gap in r²SCAN is typically 20 to 30% too narrow, by our tests."], "caution": "Some of these results are doubtful; see the notes after them.", "values": {"host_band_gap_eV": 1.6, "stable_charges": [0, -1], "transition_levels": [{"charges": "0/-1", "above_valence_band_eV": 0.05, "below_conduction_band_eV": 1.56, "kind": "shallow acceptor"}]}, "structure": {"cell": {"a": 11.766, "b": 5.283, "c": 5.275, "beta": 116.52}, "sites": [["Be", "4c", 0.1219, 0, 0.8638], ["Si", "4c", 0.1232, 0.5138, 0.379], ["As", "2a", 0, 0.2419, 0], ["As", "4c", 0.25, 0.2577, 0.7682], ["P", "2b", 0, 0.7697, 0.5]], "relaxed_in": "r²SCAN", "starting_structure": "a calculated one from the Open Quantum Materials Database"}, "ground_state": {"method": "r²SCAN", "program": "our DFT code", "energy_above_hull_meV_per_atom": 4, "magnetic_order": "none"}, "notes_on_the_results": {"notes": ["VASP then ran HSE06 on two of the defect's structures and on the perfect cell, with the atoms held. Those are the states that were stable in r²SCAN or might become so, and the hybrid hasn't tested any other charge. The valence-band top is the perfect cell's highest level, moved by r²SCAN's step from its k-point to the true top, and the gap of 1.6 eV is HSE06's by our DFT code.", "As the Fermi level rises through the gap, the defect's charge goes from 0 to −1. (0/−1) is shallow: no deeper state of its hole was found, and a hydrogen-like model with a calculated band mass of 0.37 free-electron masses binds it by roughly 0.047 eV. No positive state was found to be stable in the gap.", "Counting from the valence-band top, the study from r²SCAN's energies, in the same gap, has (0/−1) shallow, about 0.047 eV from the valence-band top by a hydrogen-like model.", "At a charge of −1, it has 1 P at 2.34 Å and 3 As at 2.41 Å, where Si had 1 P at 2.27 Å and 3 As at 2.35 Å.", "In HSE06 some of the charge is in a band at a charge of 0, so that state is left out.", "These further numbers aren't settled. A state at a charge of 0 isn't counted, since some of the charge is in a band. If it is counted, then by HSE06's own states, at 0 and −1, (0/−1) lies 0.33 eV above the valence-band top. The energy of so spread a hole depends on the cell. At its one k-point, the perfect crystal's highest filled level lies 0.12 eV below the valence-band top, and the hole gains up to 0.15 eV by exchange with itself."]}, "run_times": {"this_property": ["Our DFT code, r²SCAN single point (8 atoms, 60 k-points): 9 s on 4 vCPUs (AMD EPYC).", "Our DFT code, HSE06 single point with band energies, 2 runs (8 atoms, 5×5×5 k-mesh, bands at 1 k-point): 63 to 67 s each on 16 vCPUs (AMD EPYC).", "Our DFT code, r²SCAN single point with band energies (8 atoms, 128 k-points, bands at 4 k-points): 13 s on 4 vCPUs (AMD EPYC).", "Our DFT code, r²SCAN DFPT Γ-point phonons, permittivity and Born charges with their ground state (8 atoms, 147 k-points, 9×9×9 k-mesh for the density and further k-points of its own for the field's response): 96 s on 16 vCPUs (AMD EPYC).", "pydefect, finite-size charge corrections, 8 runs: 2 s each on 4 vCPUs, summing to 16 s.", "Its runs, timed or not, include those on the perfect crystal, and the semilocal search for the defect's structures."]}}